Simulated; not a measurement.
{"formula": "NaAuTe", "space_group": "P6_3/mmc", "property": "Seebeck coefficient against doping and temperature", "of": {"carriers": "holes"}, "method": {"name": "Boltzmann equation at a constant relaxation time, on r²SCAN's bands with spin–orbit coupling and without rVV10", "program": "The DFT code and BoltzTraP2 26.3.1", "known_error": "In our tests on six undoped semimetals at 300 K, it had the wrong sign in four, and missed the measured coefficients by 9 to 177 μV/K. In later tests with the DFT code on ScAs and WSi₂, whose bands overlap by over 1 eV, it had the right signs, and missed their small coefficients by up to 7 μV/K. Our only test on a doped crystal whose bands overlap by over 0.1 eV in r²SCAN was Cu₃SbSe₄, which is really a semiconductor, and there it missed measured coefficients by up to 340 μV/K. Our checks add no k-points between the lines that a note describes, so a value can occasionally be off by several times what they show, above all where many bands cross near an edge, as in a supercell. The valence and conduction bands come so close near the Fermi level that the interpolation may not follow them, which our checks wouldn't show. That can put the mean conductivities about 10% off, the first set's mean coefficients about 10% or 10 μV/K, whichever is more, and the other values perhaps further."}, "notes": ["Each mass is that of one parabolic band with as many holes and the same conductivity or Seebeck coefficient. Those are of the holes alone, and count the undoped crystal's own among them.", "While one sign of carrier conducts, the coefficient depends on how the relaxation time changes with energy, and not on its length. The second set of values has scattering in proportion to the density of states, which in doped crystals missed measurements by more, nearly always falling short, and sometimes had the wrong sign. Among undoped semimetals it had the measured sign in CoSi, NbP, NbAs, TaAs and ScAs, but on r²SCAN's bands not in Fe₂VAl.", "Doping only moves the Fermi level in the static crystal's bands, which is crude at 10²¹ per cm³. Phonon drag and polarons are left out, and whether the crystal can be so doped or so heated isn't calculated."], "caution": "Some of these results are doubtful; see the notes after them.", "structure": {"cell": {"a": 4.651, "c": 8.244}, "sites": [["Na", "2a", 0, 0, 0], ["Au", "2c", "1/3", "2/3", 0.25], ["Te", "2d", "1/3", "2/3", 0.75]], "relaxed_in": "r²SCAN+rVV10", "starting_structure": "a measured one from the Crystallography Open Database"}, "values": {"net_doping_per_cm3": [1e+18, 1e+19, 1e+20, 1e+21], "seebeck_coefficient_microvolt_per_K": {"300 K": [-15, -4, 36, 30], "600 K": [-40, -33, 29, 58], "900 K": [-44, -39, 16, 80]}, "seebeck_coefficient_with_scattering_by_density_of_states_microvolt_per_K": {"300 K": [-104, -100, -16, 24], "600 K": [-93, -95, -82, 40], "900 K": [-80, -82, -88, 49]}, "seebeck_coefficient_by_axis_microvolt_per_K": {"a": {"300 K": [-16, -6, 35, 31], "600 K": [-42, -35, 28, 58], "900 K": [-46, -41, 15, 80]}, "c": {"300 K": [62, 69, 66, 8], "600 K": [67, 72, 83, 17], "900 K": [72, 75, 89, 28]}}, "conductivity_over_relaxation_time_1e18_per_ohm_m_s": {"300 K": [8.9, 8.8, 11, 60], "600 K": [13, 13, 13, 60], "900 K": [18, 17, 16, 60]}, "conductivity_over_relaxation_time_by_axis_1e18_per_ohm_m_s": {"a": {"300 K": [13, 13, 16, 88], "600 K": [19, 19, 19, 88], "900 K": [26, 25, 24, 89]}, "c": {"300 K": [0.54, 0.58, 1.1, 3.1], "600 K": [0.69, 0.72, 1.1, 3.1], "900 K": [0.81, 0.83, 1.1, 3.0]}}, "undoped_seebeck_coefficient_microvolt_per_K": {"300 K": -16, "600 K": -40, "900 K": -44}, "undoped_seebeck_coefficient_with_scattering_by_density_of_states_microvolt_per_K": {"300 K": -104, "600 K": -92, "900 K": -80}, "undoped_seebeck_coefficient_by_axis_microvolt_per_K": {"a": {"300 K": -18, "600 K": -42, "900 K": -46}, "c": {"300 K": 61, "600 K": 66, "900 K": 71}}, "undoped_conductivity_over_relaxation_time_1e18_per_ohm_m_s": {"300 K": 8.9, "600 K": 13, "900 K": 18}, "undoped_conductivity_over_relaxation_time_by_axis_1e18_per_ohm_m_s": {"a": {"300 K": 13, "600 K": 19, "900 K": 26}, "c": {"300 K": 0.54, "600 K": 0.69, "900 K": 0.81}}, "undoped_carriers_of_each_sign_per_cm3": {"300 K": 2.4e+19, "600 K": 4e+19, "900 K": 6e+19}, "fermi_level_below_the_valence_band_top_eV": {"300 K": [0.01, 0.02, 0.08, 0.41], "600 K": [-0.01, 0.0, 0.06, 0.41], "900 K": [-0.03, -0.03, 0.04, 0.4]}, "conductivity_mass_in_electron_masses": {"300 K": [0.21, 0.21, 0.29, 0.47], "600 K": [0.3, 0.31, 0.36, 0.47], "900 K": [0.37, 0.37, 0.4, 0.47]}, "seebeck_mass_in_electron_masses": {"300 K": [0.63, 0.62, 0.51, 1.0], "600 K": [0.59, 0.59, 0.58, 0.98], "900 K": [0.64, 0.64, 0.66, 0.94]}, "highest_power_factor_over_relaxation_time_1e10_W_per_m_K2_s": {"300 K": 6.3, "600 K": 20, "900 K": 38}, "doping_at_that_power_factor_per_cm3": {"300 K": 8e+20, "600 K": 9e+20, "900 K": 1e+21}, "seebeck_coefficient_at_that_power_factor_microvolt_per_K": {"300 K": 38, "600 K": 63, "900 K": 81}, "overlap_of_these_bands_eV": 0.11}, "ground_state": {"method": "r²SCAN+rVV10", "program": "dft", "energy_above_hull_meV_per_atom": 19, "magnetic_order": "none"}, "notes_on_the_results": {"notes": ["The undoped crystal's own electrons and holes change the coefficient by 10 μV/K or more up to 10²⁰ per cm³ at 300 K, up to 10²⁰ at 600 K and up to 10²⁰ at 900 K, and the second set's often at heavier doping and lower temperature too. Those values, of which some even have their sign reversed, hang on the overlap, and on giving electrons and holes the same relaxation time. r²SCAN can close a real gap.", "The bands have an overlap of 0.11 eV, against an overlap of 0.13 eV without spin–orbit coupling. A narrow gap or an overlap can change much with the method, and these results with it.", "Within 0.3 eV of their top, the valence bands have maxima at a point near k = (0.03, 0.02, 0) (one valley). Here k is in the reciprocal axes of the conventional cell. Valleys with a barrier of under 15 meV between them count as one. Where two bands cross, the interpolation can make the crossing look like a valley.", "The sums count the calculated bands' states within 1.2 eV of the band edges, with BoltzTraP2's limit on the Fermi function's argument (fd._FD_XMAX) set to 60. For the second set, our script finds the mean squared velocity at each energy in bins of 0.005 meV, on up to eight randomly shifted k-meshes.", "BoltzTraP2 interpolated the bands from 238 k-points that symmetry leaves distinct, and misses further points near the edges by about 2 meV. The crystal's lattice planes lie up to 8.2 Å apart, so each k-point near a band edge was put on a line of 20 across the zone, at right angles to those planes. As a check, the sums were repeated with lines of half as many, and with a Fourier series that is smoother from one line to the next, and on a coarser mesh of the interpolated bands, each time with other random shifts. That changes the given tables of Seebeck coefficients and conductivities by 2% or less, with a coefficient's size taken as at least 86 μV/K and at most 500.", "If the real crystal has a gap, even HSE06 may leave it too narrow or closed, since the structure was relaxed without one, which can move the bonds that set it.", "The undoped values hang on the overlap, and the coefficient above all on the assumption that electrons and holes have the same relaxation time.", "The values without an axis are for grains of all orientations side by side. It can conduct under 5% as well along c as it does at best, so the coefficient there is of little use, and a few carriers of the other sign can set it.", "The highest power factor is sought among the dopings of 10¹⁷ to 10²¹ per cm³ that give the coefficient the carriers' own sign, and leave the Fermi level within 0.5 eV of the overlap. At 300, 600 and 900 K its coefficient is under 100 μV/K in size, so the carriers' own conduction of heat would leave a poor thermoelectric.", "The remaining notes are on the crystal's structure and ground state.", "The ground state's bands, in r²SCAN+rVV10, touch or overlap only slightly, and that functional can close a real gap."]}, "run_times": {"this_property": ["r²SCAN single point, 2 runs (6 atoms): 6 s (75 k-points) and 10 s (320 k-points) on 4 vCPUs (Intel Xeon).", "r²SCAN single point with band energies, 4 runs (6 atoms, 196 k-points): from 9 s (bands at 20 k-points) to 19 s (bands at 91 k-points) on 4 vCPUs (Intel Xeon), summing to 61 s.", "r²SCAN single point with band energies, 2 runs (6 atoms, 196 k-points, bands at 383 k-points): 8 s each on 16 vCPUs (Intel Xeon).", "r²SCAN+SOC single point with band energies, 4 runs (6 atoms, 196 k-points): from 6 s (bands at 30 k-points) to 16 s (bands at 80 k-points) on 16 vCPUs, summing to 47 s.", "r²SCAN+SOC single point with band energies (6 atoms, 196 k-points, bands at 50 k-points): 55 s on 4 vCPUs (Intel Xeon).", "BoltzTraP2, band interpolation and Boltzmann transport, 4 runs (6 atoms, 6 bands): from 16 s to 38 s (both of those: 238 irreducible k-points) on 4 vCPUs (AMD EPYC), summing to 1.7 min.", "BoltzTraP2, band interpolation and search for valleys (6 atoms, 6 bands, 194 irreducible k-points): 12 s on 4 vCPUs (AMD EPYC).", "Together these used 33 vCPU-minutes."]}}